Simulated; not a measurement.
{"formula": "CrCuAl2", "space_group": "P4/mmm", "property": "optical response and colour of a metal", "method": {"name": "r²SCAN", "program": "dft", "known_error": "In our tests on 21 metals, its reflectance near 633 nm missed the measured one by 4 percentage points in the median, but by 19 to 28 in copper, TiN and AuAl₂, and in an earlier test by 38 in VN."}, "notes": ["The spectrum is that of independent particles, without local fields or spin–orbit coupling. The free electrons' damping isn't calculated, but taken as 0.1 eV. The transitions between bands are smeared by 0.1 eV, and their lifetimes, which would smooth peaks and dips, are left out.", "A reflectance is a flat surface's at normal incidence, and the colour is that of its mirror reflection in daylight. They and ε are means over polarisations. The film is free-standing and has that mean ε, and the sunlight is AM1.5G. The sphere is far smaller than the wavelength, and a value for a range is a mean over photon energy.", "r²SCAN puts the filled d bands of Cu too high, so any transitions from them begin too low, in a true metal by some tenths of an eV. These are the figures of the magnetic order that is given, and can change much with that order. The plasma energy and colour can be far off if the moments are false.", "The lowest plasmon is taken as the first energy at which ε₁ rises through zero with an ε₂ under 2, or under 5 if that zero is sharp. The strongest peak of energy loss can lie far higher. Over 8 eV ε₁ often grazes zero, so the plasmon can be many eV wide, and another zero could have counted. Its energy hasn't been tested against measurement.", "The remaining notes are on the crystal's structure and ground state.", "r²SCAN puts the magnetic metals Cr, Fe and Co too low in energy beside many of their compounds, so one that has been made can seem unstable, most of all where that element is among its competing phases.", "r²SCAN can give a metal moments that are too large, or that the real one lacks, and can choose the wrong order."], "values": {"unscreened_plasma_energy_of_free_electrons_eV": 3.69, "least_unscreened_plasma_energy_over_polarisations_eV": 3.62, "polarisation_of_plasmon_and_onset": "none, as they are those of the mean ε", "lowest_plasmon_eV": 17.54, "interband_onset_eV": null, "reflectance_percent": {"450 nm": 47, "550 nm": 49, "633 nm": 52, "650 nm": 53}, "permittivity_at_633_nm": {"ε1": 2.0, "ε2": 20}, "interband_ε2": {"0.5 eV": 54, "0.75 eV": 37, "1 eV": 23, "1.25 eV": 22, "1.5 eV": 20, "2 eV": 19, "3 eV": 14, "5 eV": 12}, "colour_CIELAB": {"L*": 76, "a*": 0, "b*": 2, "C*": 2}, "sunlight_absorbed_by_an_opaque_piece_percent": 46, "daylight_through_a_10_nm_film_percent": 24, "width_of_hyperbolic_range_eV": 0.0, "absorption_of_a_small_sphere_in_water_um2_per_um3": {"400 to 700 nm": 13, "700 to 1350 nm": 5.7}, "mean_interband_ε2_from_800_to_2500_nm": 29}, "structure": {"cell": {"a": 4.059, "c": 3.295}, "sites": [["Cr", "1a", 0, 0, 0], ["Cu", "1c", 0.5, 0.5, 0], ["Al", "2e", 0, 0.5, 0.5]], "relaxed_in": "r²SCAN", "starting_structure": "a calculated one from the Alexandria database"}, "ground_state": {"method": "r²SCAN", "program": "dft", "energy_above_hull_meV_per_atom": 55, "magnetic_order": "antiferromagnetic"}, "notes_on_the_results": {"notes": ["The free electrons' plasma energy is 3.69 eV (3.6 across c and 3.8 along c). The mean ε₁ first rises through zero at 1.03 eV, but with an ε₂ of 24 that is too damped to count as a plasmon. The lowest zero that is sharp, or has little loss, is the plasmon at 17.54 eV.", "The mean ε₂ of the transitions between bands is already over 1 at 0.3 eV, the lowest energy that is looked at, so no onset is given. A clear window, in which it stays under 1 just above the plasmon, is looked for only where the plasmon lies under 5 eV.", "At 633 nm, depending on the polarisation, it reflects 50% across c and 56% along c, a contrast of 5 points by the unrounded values.", "The absorption of a small sphere of it in water has no strong, clear peak between 0.5 and 5 eV, but rises to 47 μm² per μm³ by 5 eV. The sphere's plasmon needs ε₁ near −3.5 and a small ε₂.", "From 3.74 eV to 4.84 eV, ε₁ is negative for one polarisation and positive for another, and that is the widest of several such stretches. But to count as hyperbolic it has to be larger in size than ε₂ in both, and no such range is 0.05 eV wide. Within that stretch it comes nearest at 4.12 eV, where ε is 1.7 + 12i across c and −5.1 + 12i along c."]}, "run_times": {"this_property": ["r²SCAN single point with independent-particle optics (8 atoms, 810 k-points, 405-point k-mesh for the optics, 86 bands, k·p interpolation between the k-points, spin-polarised): 82 s on 4 vCPUs (AMD EPYC)."]}}